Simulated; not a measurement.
{"formula": "Sc2CoPt", "space_group": "P4/mmm", "property": "magnetic ground state among collinear orders", "method": {"name": "r²SCAN", "program": "dft", "known_error": "On metals of V to Ni other than oxides and halides in our tests, it told rightly whether a magnet has a net moment or is an antiferromagnet in 82 of 96, made strong magnets' net moments 14% too large on average, and gave moments to 13 of 22 that have no magnetic order. Its competing phases and elements may have used any of our builds. Put on one zero, their energies agreed within 0.13 meV per atom in nine of ten, but about one magnetic run in fifty ended in another state."}, "notes": ["The moments are spins alone, and a site's is that within a sphere whose radius is about 0.4 of its atom's shortest bond.", "The values with spin–orbit coupling rest on a further run, with no atom moved and the spins started along c. All the others leave it out.", "The polarisation is averaged over about 0.1 eV.", "Moments that are too large can reverse the polarisation's sign, as they do in iron.", "r²SCAN puts the magnetic metals Cr, Fe and Co too low in energy beside many of their compounds, so one that has been made can seem unstable, most of all where that element is among its competing phases.", "In our tests r²SCAN made most magnetic metals' net moments too large, a few by over half. A weak moment can be several times too large, and even a large one may not be real."], "caution": "Some of these results are doubtful; see the notes after them.", "values": {"magnetic_order": "ferromagnetic", "kind_of_order_is_decided_in_this_method": true, "net_moment_μB_per_formula_unit": 0.69, "magnetisation_T": 0.12, "site_moments_μB": {"Sc": -0.18, "Co": 1.42, "Pt": 0.05}, "spin_polarisation_at_fermi_level_percent": 43, "with_spin_orbit": {"sizes_of_spin_moments_μB": {"Sc": 0.18, "Co": 1.41}, "net_spin_moment_μB_per_formula_unit": 0.64}, "without_it_on_the_same_k_points": {"sizes_of_spin_moments_μB": {"Sc": 0.18, "Co": 1.41}, "net_spin_moment_μB_per_formula_unit": 0.67}, "list_of_orders": [{"order": "parallel spins", "energy_meV_per_magnetic_atom": 0}, {"order": "spins opposed in 1/4 of the Co–Co pairs at 3.23 Å and none at 6.38 Å", "energy_meV_per_magnetic_atom": 79}, {"order": "spins opposed in half of the Co–Co pairs at 3.23 Å and none at 6.38 Å", "energy_meV_per_magnetic_atom": 83}, {"order": "spins opposed in none of the Co–Co pairs at 3.23 Å and all at 6.38 Å", "energy_meV_per_magnetic_atom": 103}, {"order": "spins opposed in all of the Co–Co pairs at 3.23 Å and none at 6.38 Å", "energy_meV_per_magnetic_atom": 180}]}, "structure": {"cell": {"a": 3.235, "c": 6.373}, "sites": [["Sc", "2g", 0, 0, 0.2401], ["Co", "1c", 0.5, 0.5, 0], ["Pt", "1d", 0.5, 0.5, 0.5]], "relaxed_in": "r²SCAN", "starting_structure": "a calculated one from the Alexandria database"}, "ground_state": {"method": "r²SCAN", "program": "dft", "energy_above_hull_meV_per_atom": 9}, "notes_on_the_results": {"notes": ["By their coarse meshes of k-points, the list's energies can be several meV off.", "The crystal lies 9 meV per atom above another structure of this formula, one from the Materials Project in space group Fm-3m.", "This is the lowest state found from eight collinear starts. The list's distances and energies, per Co, are from rougher runs with fewer k-points, on the structure relaxed from parallel spins. With the two compared states relaxed and with the full k-points, the best other state (spins opposed in half of the pairs at 3.23 Å and none at 6.38 Å) lies 83 meV per Co higher. The list leaves out further states, from +177 up."]}}